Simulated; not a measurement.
{"formula": "AgCuAl2O4", "space_group": "P-6m2", "property": "point defect", "of": {"defect": "interstitial H"}, "method": {"name": "HSE06 supercell at one k-point, with the atoms held where r²SCAN left them after a search in PBEsol, and corrected for its size", "program": "VASP 6.6.1, with our DFT code for the band gap and the permittivities, and pydefect 0.10.1 for the correction", "known_error": "Hydrogen's levels were 0.09 eV from measured ones on average in eight semiconductors."}, "notes": ["Charges from +1 to −1 were calculated, in a supercell of 96 atoms whose images lie 9.9 Å apart. There, at one mean-value k-point, away from Γ, VASP relaxed 13 defect structures with PBEsol, and then, with r²SCAN, the best at each charge that the defect held. A relaxation stops, often at its first step in the second functional, once it is predicted to gain under 4 meV more in the first or 8 meV in the second, and that gain is counted. One that runs out of steps may have up to 50 meV left. The size correction (after Kumagai and Oba) uses a static permittivity of 7.4 to 10.7 by axis.", "Only its likeliest places were calculated, so a lower one may have been missed. Only the nearest neighbours are listed, so longer bonds may be left out.", "The remaining notes are on the crystal's structure and ground state.", "r²SCAN binds monovalent Cu in oxides too weakly against divalent Cu and the metal, by about 0.1 eV for each Cu atom in our test against measurement. So it makes Cu₂O unstable against CuO and Cu, though the real one is stable.", "r²SCAN puts Cu's and Ag's filled d levels too high, so such a compound's gap is typically 0.8 to 1.5 eV too narrow, and can close."], "values": {"host_band_gap_eV": 2.34, "stable_charges": [1, 0, -1], "transition_levels": [{"charges": "+1/0", "above_valence_band_eV": 0.75, "below_conduction_band_eV": 1.59}, {"charges": "0/-1", "above_valence_band_eV": 1.89, "below_conduction_band_eV": 0.45}]}, "structure": {"cell": {"a": 2.864, "c": 11.775}, "sites": [["Ag", "1a", 0, 0, 0], ["Cu", "1d", "1/3", "2/3", 0.5], ["Al", "2i", "2/3", "1/3", 0.2606], ["O", "2g", 0, 0, 0.1794], ["O", "2h", "1/3", "2/3", 0.3421]], "relaxed_in": "r²SCAN", "starting_structure": "a calculated one from the Open Quantum Materials Database"}, "ground_state": {"method": "r²SCAN", "program": "our DFT code", "energy_above_hull_meV_per_atom": 27, "magnetic_order": "none"}, "notes_on_the_results": {"notes": ["VASP then ran HSE06 on three of the defect's structures and on the perfect cell, with the atoms held. Those are the states that were stable in r²SCAN or might become so, and the hybrid hasn't tested any other charge. The valence-band top is the perfect cell's highest level, moved by r²SCAN's step from its k-point to the true top, and the gap of 2.3 eV is HSE06's by our DFT code.", "As the Fermi level rises through the gap, the defect's charge goes from +1 to 0, then −1. (+1/0) lies 0.75 eV above the valence-band top and 1.59 eV below the conduction-band bottom. (0/−1) lies 1.89 eV above the valence-band top and 0.45 eV below the conduction-band bottom.", "Counting from the valence-band top, the study from r²SCAN's energies, in the same gap, has (+1/0) at 1.20 eV; (0/−1) at 2.25 eV.", "At a charge of +1, it has 3 Cu at 1.66 to 1.69 Å. At a charge of 0, with one unpaired electron and 76% of the atoms' spin on three Cu and one H, it has 3 Cu at 1.68 Å. At a charge of −1, it has 3 Ag at 1.79 Å."]}, "run_times": {"this_property": ["Our DFT code, r²SCAN single point (8 atoms, 128 k-points): 7 s on 4 vCPUs (AMD EPYC).", "Our DFT code, HSE06 single point with band energies (8 atoms, 300 k-points, bands at 4 k-points): 55 s on 16 vCPUs (AMD EPYC).", "Our DFT code, r²SCAN single point with band energies (8 atoms, 300 k-points, bands at 4 k-points): 6 s on 4 vCPUs (AMD EPYC).", "Our DFT code, r²SCAN DFPT Γ-point phonons, permittivity and Born charges with their ground state (8 atoms, 300 k-points, further k-points of its own for the field's response): 18 s on 16 vCPUs (AMD EPYC).", "pydefect, finite-size charge corrections, 15 runs: 2 to 3 s each on 4 vCPUs (AMD EPYC), summing to 36 s.", "Its runs, timed or not, include those on the perfect crystal, and the semilocal search for the defect's structures."]}}